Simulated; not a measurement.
{"formula": "Sr5Ge2Bi2", "space_group": "Cmce", "property": "orbital make-up of the electronic states", "method": {"name": "r²SCAN+rVV10, with Löwdin's projections of the states", "program": "our DFT code", "known_error": "In our tests on 61 crystals, our DFT code and VASP agreed within 0.05 eV on a centre and 1 point on a share nine times in ten, but another choice of orbitals often changes a share by 10 to 60% of itself, and typically moves a centre by 0.1 eV, or by 0.3 for an early metal's d and 0.7 for a metal's p."}, "notes": ["Our DFT code projects the states on free atoms' orbitals, made orthogonal by Löwdin's method, and our own script averages over energy, so counts and shares are approximate.", "A shell's centre is the mean energy of the middle 80% of its filled states, over all its element's atoms, and its marks are the means around their 10% and 90% points. Its count includes its share of the bonds, so a formally empty shell has one too.", "Energies are from the Fermi level, and states are counted down to −17 eV. A shell may have gaps between its marks, so its centre is a mean and needn't be a level. Weight in a distant band can pull a mark far out, and the centre too.", "Densities of states are of both spins, and are converged to about 5%, except beside narrow peaks and in dips. Those at the Fermi level are averaged over about 0.1 eV, so beside a steep edge they take in its tail.", "The rest of the states lies in shells that aren't named, such as most elements' outer s, or in no orbital, as between the atoms. Most metals' empty p shells aren't projected on, so their neighbours' counts and shares take in part of that weight.", "The empty d shell of Sr is projected on for the shares, and not for the counts.", "The d shell of Sr is wide enough to take in part of the neighbours' states, so its weight at the Fermi level can be too high.", "These states are calculated without spin–orbit coupling, which would split Bi 6p."], "caution": "The crystal's structure or ground state is in some doubt; see the notes after the results.", "values": {"filled_shells": {"Ge 4s": {"electrons_per_atom": 1.7, "centre_eV": -7.81, "lower_mark_eV": -9.4, "upper_mark_eV": -5.3}, "Ge 4p": {"electrons_per_atom": 3.6, "centre_eV": -1.63, "lower_mark_eV": -3.8, "upper_mark_eV": -0.4}, "Bi 6s": {"electrons_per_atom": 1.8, "centre_eV": -9.91, "lower_mark_eV": -10.1, "upper_mark_eV": -9.6}, "Bi 6p": {"electrons_per_atom": 4.8, "centre_eV": -1.29, "lower_mark_eV": -2.4, "upper_mark_eV": -0.4}}, "states_at_the_fermi_level_per_eV_per_atom": 0.15, "mean_states_per_eV_per_atom_in_ranges_from_the_fermi_level": {"−1.5 to 0 eV": 0.81, "−0.3 to 0 eV": 0.52, "0 to 0.3 eV": 0.18, "0 to 1.5 eV": 0.23}, "shares_at_the_fermi_level_percent": {"Bi 6p": 41, "Sr 4d": 27, "Ge 4p": 25, "the rest": 6}, "states_at_the_fermi_level_per_eV_per_atom_of_its_element": {"Sr 4d": 0.075, "Ge 4s": 0.001, "Ge 4p": 0.18, "Bi 6s": 0.001, "Bi 6p": 0.28}}, "structure": {"cell": {"a": 16.923, "b": 8.591, "c": 8.579}, "sites": [["Sr", "4a", 0, 0, 0], ["Sr", "16g", 0.1395, 0.1718, 0.3301], ["Ge", "8f", 0, 0.1017, 0.602], ["Bi", "8d", 0.1999, 0, 0]], "relaxed_in": "r²SCAN+rVV10", "starting_structure": "a calculated one from the Alexandria database"}, "ground_state": {"method": "r²SCAN+rVV10", "program": "our DFT code", "energy_above_hull_meV_per_atom": 75, "magnetic_order": "antiferromagnetic"}, "notes_on_the_results": {"notes": ["Within 1.5 eV of the Fermi level the density of states, per eV and atom and averaged over about 0.1 eV, is highest (1.15) at −1.25 eV. It stays above half of that from −2.12 to −0.18 eV, which reaches beyond those 1.5 eV. Unaveraged, it is under 0.002, as in a gap or a very light band, from about +0.51 to +1.21 eV.", "The remaining notes are on the crystal's structure and ground state.", "DFT often gives a metal weak moments that the real one lacks, so this one's may not be real.", "The ground state's bands, in r²SCAN+rVV10, touch or overlap only slightly, and that functional can close a real gap.", "Spin–orbit coupling takes the ground state's density of states at the Fermi level from 0.15 to 0.24 per eV per atom."]}, "run_times": {"this_property": ["Our DFT code, r²SCAN+rVV10 single point with density of states, 2 runs (36 atoms, 48 k-points, 256-point k-mesh for the density of states, spin-polarised): 16 to 25 min each on 16 vCPUs (Intel Xeon).", "Of these, the runs added for the analysis of the shells (methods run: r²SCAN+rVV10) used 4.3 vCPU-hours.", "Of these, the runs added for the analysis of the Fermi level (methods run: r²SCAN+rVV10) used 6.5 vCPU-hours.", "A calculation may also rest on runs that weren't added for it."]}}